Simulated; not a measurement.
{"step": "CH3OH* + Cl* → CH3O* + HCl*", "face": "Ni(111)", "about": "Part of a network of reactions for the thermal atomic layer deposition of Ni on itself. The slab was cut from the crystal at rev-vdW-DF2's lattice (a = 3.497 Å), and is 6.1 Å thick, with its lowest 50% of atoms held. It's a magnet in rev-vdW-DF2, with up to 0.7 μB on an atom, and the learned potentials that proposed its structures take no spin. In rev-vdW-DF2's tests of this slab with Cl, CO and an adatom, a finer k-mesh than the energies' moved an energy of adsorption by up to 0.01 eV (0.8%), a wider cell (where the site was the same) by 0.007 eV (0.4%), and more held layers by 0.01 eV (0.6%), where the percentages are of those energies' mean size. r²SCAN+rVV10 makes the clean slab a stronger magnet than rev-vdW-DF2 does (0.81 μB an atom against 0.65), and can stand apart on it: counted from CH₄ and H₂, it puts a C atom 0.48 eV higher, against at most 0.13 on the pure metals without spin.", "method": "Plane-wave PAW DFT in our DFT code. rev-vdW-DF2 made the structures and vibrations, from starts that learned potentials proposed, and r²SCAN+rVV10, optB88-vdW and RPBE are single points on those structures. optB88-vdW is close kin to rev-vdW-DF2, so their agreement shows little, and RPBE has no dispersion, so it binds large fragments too weakly. A star marks what is adsorbed. Each fragment is alone in its cell on a clean face, where a film that grows is crowded and rough. Energies are electronic, with no zero-point energy unless they say so. The slab is Ni64, with its lowest 32 atoms held, in a cell of 0.85 nm² by 22.5 Å, with a dipole correction. Its k-mesh is 2×2 shifted for structures and 3×3 shifted for energies, which are extrapolated from a Gaussian smearing of 0.2 eV. Each energy had a search for lower electronic states. rev-vdW-DF2's also tested for a magnet, and the other methods have spin only where it found one. Wavenumbers are with the slab held still, so by the reduced mass the stretch of a bond to one of its atoms is too low, by up to about half where that atom is much the lighter. Reactants and products are each at their lowest found, and apart, from runs that aren't among those timed here. Atoms count as bonded within 1.22 times the sum of their covalent radii plus 0.1 Å, and hollows of different stacking aren't told apart.", "search": "The learned potential PET-MAD began 18 scans and 40 guesses with the bonds half made, and refined the lowest, which it also tried at 24 other places. Another learned potential climbed from 32 copies of the lowest tops. DFT tried 2 of the lowest paths, and a lower one may exist. Moves between sites and conformers are taken to be faster than the step. One calculator jumped between all these structures, which is the likely cause of any warning on its trajectory's energy.", "known_errors": ["Against 15 barriers of small molecules on Ru, Rh, Ir and NiAl, derived from measurements (three are those of functionals that match molecular beams, one of them RPBE), the mean absolute error was 0.41 eV (46% of the mean size) in rev-vdW-DF2, 0.50 (55%) in r²SCAN+rVV10, 0.35 (39%) in optB88-vdW and 0.16 (18%) in RPBE. On average rev-vdW-DF2 put the 7 from the gas 0.56 eV (77%) too low, the 5 splittings on the surface 0.29 eV (31%) too low and the 3 recombinations 0.28 eV (22%) too high. In rev-vdW-DF2, 29 differences between them of over 0.2 eV (0.87 on average) were 58% off, and 86% had the right sign. So rev-vdW-DF2 missed our pass mark (0.2 eV and 25%, with differences under 50% off and 85% right in sign). RPBE met it. Trends between faces are barely tested. No measured case had a halogen, a precursor or a large ligand, or was on Mo or a silicide.", "A random 162 steps were searched again on PET-MAD alone, about three times as hard and from another seed. In rev-vdW-DF2 its top was over 0.1 eV lower (about 14% of a typical barrier) in 24, and that much higher in 11. Only 10 of the lower ones were converged saddles that lead to the products, and those were at most 0.5 eV lower.", "As a test of the program alone, VASP made r²SCAN+rVV10 single points on the same structures for 1099 steps of smaller fragments without spin. Its barriers differed from our DFT code's by a mean 0.004 eV (0.6% of their mean size), and by at most 0.03."], "outcome": "The top is a saddle that was converged on DFT's forces, with a negative curvature along its mode. DFT relaxations from its two sides gave the structures before and after it. Those could stop at 0.05 eV/Å, so either may be a shelf and no true minimum.", "top_above_the_reactants_eV": {"rev-vdW-DF2": 1.27, "r²SCAN+rVV10": 1.23, "optB88-vdW": 1.22, "RPBE": 1.32, "range": "0.10 eV, 8% of their mean size (0.05 eV without RPBE)"}, "reaction_energy_eV": {"rev-vdW-DF2": 1.1, "r²SCAN+rVV10": 1.14, "optB88-vdW": 1.06, "RPBE": 1.11, "range": "0.08 eV, 7% of their mean size (0.08 eV without RPBE)", "signs": "agree"}, "rates": {"about": "By transition-state theory, at kT/h over the highest in free energy of the top and the two sides, with no tunnelling, diffusion or count of equivalent paths. Where two fragments meet, a constant is per site, and is to be multiplied by both coverages. The adsorbate's atoms vibrate harmonically on a rigid slab, with imaginary modes and those under 50 cm⁻¹ raised to that, which understates the entropy of what is loosely bound.", "°C": [200, 300, 400], "forward": {"rev-vdW-DF2_zero_point_change_to_the_top_eV": -0.14, "rev-vdW-DF2_prefactor_over_the_top_at_300_°C_per_s": "1.1e+13", "log10_rate_constant_per_s": {"rev-vdW-DF2": [1.0, 3.1, 4.7], "r²SCAN+rVV10": [1.3, 3.4, 4.9], "optB88-vdW": [1.5, 3.5, 5.0], "RPBE": [0.4, 2.7, 4.2], "range": [1.1, 0.8, 0.8], "range_without_RPBE": [0.5, 0.4, 0.3]}}, "backward": {"rev-vdW-DF2_zero_point_change_to_the_top_eV": -0.01, "rev-vdW-DF2_prefactor_over_the_top_at_300_°C_per_s": "1.1e+12", "log10_rate_constant_per_s": {"rev-vdW-DF2": [10.4, 10.7, 10.9], "r²SCAN+rVV10": [11.2, 11.3, 11.4], "optB88-vdW": [10.5, 10.8, 10.9], "RPBE": [9.9, 10.3, 10.5], "range": [1.3, 1.0, 0.9], "range_without_RPBE": [0.8, 0.6, 0.5]}}}, "in_rev-vdW-DF2": {"apart": {"CH3OH*": "O to 1 Ni", "Cl*": "Cl to 3 Ni", "CH3O*": "O to 3 Ni", "HCl*": "Cl to 1 Ni"}, "along_the_path": {"before": {"eV_against_the_top_on_the_structures_mesh": -1.29, "parting_O5–H6_Å": 0.98, "forming_H6–Cl7_Å": 2.75, "bonded": "O to 1 Ni; Cl to 3 Ni"}, "top": {"eV_against_the_top_on_the_structures_mesh": 0.0, "parting_O5–H6_Å": 1.92, "forming_H6–Cl7_Å": 1.32, "bonded": "O to 3 Ni"}, "after": {"eV_against_the_top_on_the_structures_mesh": -0.25, "parting_O5–H6_Å": 4.03, "forming_H6–Cl7_Å": 1.34, "bonded": "O to 3 Ni"}}, "at_the_top": {"bonds_to_the_slab_Å": {"O5–Ni(s)": [1.99, 2.01, 2.07]}, "own_bonds_Å": {"C1–H2": 1.1, "C1–H3": 1.1, "C1–H4": 1.1, "C1–O5": 1.45, "H6–Cl7": 1.32}, "bader_charge_e": -0.54, "bader_charges_e": {"C1": 0.44, "H2": 0.03, "H3": 0.03, "H4": 0.02, "O5": -1.06, "H6": 0.33, "Cl7": -0.33}, "work_function_eV": {"clean": 5.33, "with_it": 4.66}, "d_band_centre_of_the_bonded_atoms_when_clean_eV": -1.46, "moment_of_the_cell_μB": {"clean": 41.45, "with_it": 41.68}, "largest_move_of_a_slab_atom_Å": 0.09, "wavenumbers_cm-1": "130i 39 63 66 97 123 165 233 302 324 455 930 1119 1126 1408 1427 1439 2398 2926 3002 3012", "structure_Å": "C1 0.00 0.00 2.77; H2 0.87 -0.59 3.09; H3 0.26 1.07 2.74; H4 -0.84 -0.15 3.46; O5 -0.39 -0.43 1.44; H6 -1.68 -1.65 2.16; Cl7 -2.80 -2.12 2.69; Ni(s) -0.35 -1.97 0.06; Ni(s) -1.65 0.28 0.07; Ni(s) 0.88 0.23 0.03"}}, "run_times": ["a search for a fragment's poses with the learned potential PET-MAD (70 atoms): 175 s on 16 vCPUs (Intel Xeon).", "a search for a step's saddles with the learned potential PET-MAD (71 atoms): 2,129 s on 16 vCPUs (AMD EPYC).", "rev-vdW-DF2 search for a saddle and its ends in our DFT code, with the learned potential PET-MAD choosing the steps, 2 runs (71 atoms): 2,023 to 11,037 s each on 16 vCPUs (Intel Xeon).", "rev-vdW-DF2 relaxation of a slab in our DFT code (64 atoms): 78 s on 16 vCPUs (AMD EPYC).", "rev-vdW-DF2 single point on a slab in our DFT code, with a search for lower electronic states, 3 runs (64 to 71 atoms): 145 to 249 s each on 16 vCPUs (AMD EPYC, Intel Xeon).", "r²SCAN+rVV10 single point on a slab in our DFT code, with a search for lower electronic states, 2 runs (64 to 71 atoms): 550 to 610 s each on 16 vCPUs (AMD EPYC, Intel Xeon).", "optB88-vdW single point on a slab in our DFT code, with a search for lower electronic states, 2 runs (64 to 71 atoms): 158 to 761 s each on 16 vCPUs (AMD EPYC, Intel Xeon).", "RPBE single point on a slab in our DFT code, with a search for lower electronic states, 2 runs (64 to 71 atoms): 219 to 316 s each on 16 vCPUs (AMD EPYC, Intel Xeon).", "searches for saddles and their ends with a learned potential, and not DFT (71 atoms): 22 s on one shared H100.", "rev-vdW-DF2 force constants of an adsorbate by finite differences in our DFT code, 2 runs (71 atoms): 524 to 674 s each on 16 vCPUs (AMD EPYC)."]}